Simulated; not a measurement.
{"formula": "TiWP2", "space_group": "P-3m1", "property": "orbital make-up of the electronic states", "method": {"name": "r²SCAN, with Löwdin's projections of the states", "program": "our DFT code", "known_error": "In our tests on 61 crystals, our DFT code and VASP agreed within 0.05 eV on a centre and 1 point on a share nine times in ten, but another choice of orbitals often changes a share by 10 to 60% of itself, and typically moves a centre by 0.1 eV, or by 0.3 for an early metal's d and 0.7 for a metal's p."}, "notes": ["Our DFT code projects the states on free atoms' orbitals, made orthogonal by Löwdin's method, and our own script averages over energy, so counts and shares are approximate.", "A shell's centre is the mean energy of the middle 80% of its filled states, over all its element's atoms, and its marks are the means around their 10% and 90% points. Its count includes its share of the bonds, so a formally empty shell has one too.", "Energies are from the Fermi level, and states are counted down to −17 eV. A shell may have gaps between its marks, so its centre is a mean and needn't be a level. Weight in a distant band can pull a mark far out, and the centre too.", "Densities of states are of both spins, and are converged to about 5%, except beside narrow peaks and in dips. Those at the Fermi level are averaged over about 0.1 eV, so beside a steep edge they take in its tail.", "The rest of the states lies in shells that aren't named, such as most elements' outer s, or in no orbital, as between the atoms. Most metals' empty p shells aren't projected on, so their neighbours' counts and shares take in part of that weight.", "These states are calculated without spin–orbit coupling, which would split W 5d."], "structure": {"cell": {"a": 3.235, "c": 6.498}, "sites": [["Ti", "1a", 0, 0, 0], ["W", "1b", 0, 0, 0.5], ["P", "2d", "1/3", "2/3", 0.2513]], "relaxed_in": "r²SCAN", "starting_structure": "a calculated one from the Alexandria database"}, "values": {"filled_shells": {"Ti 3d": {"electrons_per_atom": 3.1, "centre_eV": -2.23, "lower_mark_eV": -6.7, "upper_mark_eV": -0.4}, "W 5d": {"electrons_per_atom": 5.2, "centre_eV": -3.43, "lower_mark_eV": null, "upper_mark_eV": -0.7}, "P 3p": {"electrons_per_atom": 3.6, "centre_eV": -4.37, "lower_mark_eV": -6.6, "upper_mark_eV": -1.8}}, "states_at_the_fermi_level_per_eV_per_atom": 0.41, "mean_states_per_eV_per_atom_in_ranges_from_the_fermi_level": {"−1.5 to 0 eV": 0.64, "−0.3 to 0 eV": 0.42, "0 to 0.3 eV": 0.43, "0 to 1.5 eV": 0.44}, "shares_at_the_fermi_level_percent": {"Ti 3d": 50, "W 5d": 33, "P 3p": 11, "the rest": 6}, "states_at_the_fermi_level_per_eV_per_atom_of_its_element": {"Ti 3d": 0.83, "W 5d": 0.54, "P 3p": 0.095}}, "ground_state": {"method": "r²SCAN", "program": "our DFT code", "energy_above_hull_meV_per_atom": 69, "magnetic_order": "none"}, "notes_on_the_results": {"notes": ["Part of W 5d lies far down, among the s bands, which pull its lower mark down to −8.2 eV, so that isn't given as a value.", "Within 1.5 eV of the Fermi level the density of states, per eV and atom and averaged over about 0.1 eV, is highest (0.96) at −0.75 eV. It stays above half of that from −1.48 to −0.28 eV. Within 1.5 eV of the Fermi level it is lowest (0.35) at +0.65 eV.", "The remaining notes are on the crystal's structure and ground state.", "The crystal lies 69 meV per atom above another structure of this formula, one from the Materials Project in space group Imm2."]}, "run_times": {"this_property": ["Our DFT code, r²SCAN single point with density of states (4 atoms, 1,014 k-points, 5,290-point k-mesh for the density of states): 42 s on 4 vCPUs (Intel Xeon)."]}}